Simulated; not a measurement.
{"formula": "InSn2Sb", "space_group": "I-42d", "property": "surface energy and work function", "of": {"face": "(1 1 2)", "terminations": ["2 Sn, with InSb at 0.95 Å beneath it as cut", "InSb, with 2 Sn at 0.95 Å beneath it as cut"]}, "method": {"name": "r²SCAN+rVV10 on a slab", "program": "dft", "known_error": "In our r²SCAN tests, work functions were 0.2 eV too low on average and up to 0.7 (37 faces of 16 crystals), and five elements' mean surface energies within 21% of measurement; compounds' are untested."}, "notes": ["The surface stress is rough: in our test on one face of a metal, it went from 0.8 to 1.9 N/m with the mesh and the thickness.", "The cut breaks 2.7 In–Sn (2.81 Å) and 2.7 Sn–Sb (2.87 Å) bonds per nm², for the two new faces together.", "The slab's two sides differ, so its energy and stress are their means, and any pair of numbers is in the order of the terminations.", "The slab is bare and stoichiometric. A learned potential (PET-OMat) chose its cut and starting positions, from which r²SCAN+rVV10 relaxed it, with its middle held. A reconstruction may have been missed, and no other thickness was tried.", "The values leave out spin–orbit coupling."], "caution": "The crystal's structure or ground state is in some doubt; see the notes after the results.", "structure": {"cell": {"a": 6.555, "c": 13.112}, "sites": [["In", "4a", 0, 0, 0], ["Sn", "8d", 0.2428, 0.25, 0.125], ["Sb", "4b", 0, 0, 0.5]], "relaxed_in": "r²SCAN+rVV10", "starting_structure": "a calculated one from the Alexandria database", "slab": {"atoms": 24, "thickness_A": 11.4, "surface_cell": {"a": 8.03, "b": 9.27, "gamma": 90.0}}}, "values": {"mean_surface_energy_J_per_m2": 0.53, "work_function_eV": [4.29, 4.13], "mean_tensile_surface_stress_averaged_over_directions_N_per_m": 0.4, "outer_atoms_move_out_from_slab_middle_A": [{"Sn": {"least": -0.78, "greatest": 0.36}}, {"In": -0.58, "Sb": 0.32}]}, "ground_state": {"method": "r²SCAN+rVV10", "program": "dft", "energy_above_hull_meV_per_atom": 114, "magnetic_order": "none"}, "notes_on_the_results": {"notes": ["The remaining notes are on the crystal's structure and ground state.", "The ground state's bands, in r²SCAN+rVV10, touch or overlap only slightly, and that functional can close a real gap."]}, "run_times": {"this_property": ["The learned potential PET-OMat, first guess at the structure, which DFT may not use (8 atoms): 9 s on 4 vCPUs (AMD EPYC).", "The learned potential PET-OMat, screening and relaxations of candidate slabs, 3 runs (at most 112 atoms): from 72 s (1 face) to 6.5 min (13 faces) on 16 vCPUs, summing to 9.1 min.", "r²SCAN+rVV10 relaxation in a fixed cell, 3 runs (cell with vacuum): from 67 s (24 atoms, 20 k-points, 8 steps) to 2.2 min (48 atoms, 18 k-points, 7 steps) on 16 vCPUs, summing to 4.5 min.", "r²SCAN+rVV10 relaxation in a fixed cell (32 atoms, 18 k-points, cell with vacuum, 8 steps): 7 s on one H100 GPU.", "r²SCAN+rVV10 single point (24 atoms, 42 k-points, cell with vacuum): 4 s on one H100 GPU.", "r²SCAN+rVV10 single point, 6 runs: from 17 s (8 atoms, 810 k-points) to 2.3 min (48 atoms, 36 k-points, cell with vacuum) on 16 vCPUs, summing to 8.6 min.", "r²SCAN+rVV10 single point (16 atoms, 81 k-points, cell with vacuum): 8.0 min on 4 vCPUs (Intel Xeon Platinum 8259CL).", "r²SCAN+rVV10 single point with band energies, 2 runs (cell with vacuum): 59 s (16 atoms, 81 k-points, bands at 20 k-points) and 97 s (32 atoms, 45 k-points, bands at 17 k-points) on 16 vCPUs (AMD EPYC).", "Together these used 7.2 vCPU-hours and 11 s of an H100.", "These runs were for 4 cuts of its faces together."]}}